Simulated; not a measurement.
{"property": "capture of carriers at a defect's level", "host": "orthorhombic Si₂N₂O", "formula": "Si2N2O", "space_group": "Cmc2_1", "defect": "Sb on a site of Si", "symbol": "Sb_Si", "level": "(-1/-2)", "series": ["Capture at the levels of Sb_Si in orthorhombic Si₂N₂O", "Capture at the (-1/-2) level of Sb_Si in orthorhombic Si₂N₂O, alone and with a neighbouring defect", "Capture at the (-1/-2) level of defects on a site of Si in orthorhombic Si₂N₂O", "Capture at the (-1/-2) level of Sb on a cation's site, in several hosts"], "method": "Every value is calculated by DFT, and not measured, in our plane-wave PAW DFT code. Each is under its method's name: the screened hybrid HSE06; DD-r²SCAN, which is r²SCAN with a share of 1/ε∞ = 0.311 of unscreened exact exchange; the middle-range hybrid HISS; or plain r²SCAN, whose gap is too narrow. The cell has 160 sites, on r²SCAN's lattice, with one mean-value k-point and smooth cutoffs centred on 510 eV (HSE06 and HISS) and 540 eV (DD-r²SCAN and r²SCAN). Each charge's start came from a search of many sites, shapes and spins in r²SCAN and HSE06. HSE06 relaxed those starts. To find two states that a downhill path joins, one charge's structure is then given the other charge and relaxed. Each method relaxed both states at those spins, and followed each along the line through the minima, with closed shells kept unpolarised. Lower electronic states were searched for at both minima's structures, and not at the other points. The points take a looser SCF tolerance than the default, which moved a test's energy by under 0.2 meV. Where the carrier leaves its orbital on the defect, the difference of the two curves is extended as a straight line. Levels have Kumagai and Oba's correction (Phys. Rev. B 89, 195205), and count from that method's own band edges. The ions beyond the cell are added, as a second vibration that a point charge displaces, to the relaxation energies, Huang–Rhys factors, light, barriers and cross-sections. Cross-sections follow Alkauskas, Yan and Van de Walle (Phys. Rev. B 90, 075202), on each method's anharmonic curves. All take HSE06's electron–phonon coupling with the bands within 26 meV of the edge, uncorrected for the cell's charge, and a point charge's Sommerfeld factor at HSE06's harmonic mean mass. That analysis is by our own code. There is no spin–orbit coupling, dispersion term, vibrational entropy or narrowing of the gap by vibrations.", "lab_check": {"result": "This kind missed most of the marks that were set before it was compared with measurements. Only its levels passed. The figures are HSE06's, mostly for Si, Ge and GaN, and no gate oxide or silicon nitride was checked.", "levels": "Passed in HSE06 and DD-r²SCAN, and missed in the other two. 55 of 57 were found, and missed by 0.13 eV on average (10% of the gap), and by up to 0.67. DD-r²SCAN's missed by 0.13, HISS's by 0.18 and r²SCAN's by 0.28. Differences within a host missed by 0.14 eV, which is 90% of their mean size, though those over 0.2 eV had the right sign in 93% of pairs. The only three in oxides (Ga₂O₃ and ZnO) were all about 0.4 eV too shallow (34 to 71% of their depth). HSE06's gaps of GaN and AlN are 8% too narrow, and the other hybrids' 5 to 16% too wide. Oxides' gaps may be further off.", "relaxation_energies": "Missed. 20 were too large by 0.17 eV on average (53% of the measured mean), as an offset and not a factor, and the other hybrids' were larger still. In GaN about 0.07 eV of that comes from how the measured ones are defined. Changes within a host were good to 28%, and those over 0.1 eV had the right sign in 96% of pairs. Ten phonon energies were 37% too low, largely as they leave out the ions beyond the cell.", "light": "Missed. All 16 energies were too low, by 0.45 eV on average (17%; DD-r²SCAN's missed by 12% and HISS's by 11%) and by up to 1.3 in ZnO, though changes over 0.2 eV within a host all had the right sign. Ten widths in GaN were within 11% on average, but their order was unreliable.", "cross_sections": "Missed badly. 30 of 44 got a value. The 16 that release under three times their relaxation energy were off by a median factor of 10, and by up to 10⁵. The other 14 were off by a median factor of about 6,000, and by up to 10¹⁰ or more, nearly all too low, as were all 7 at attractive centres.", "barriers": "Missed. The cross-sections' own had a value for only 11, which missed by 0.02 eV on average, or as much as their size. Of the 16 classical barriers on the curves, 8 were under 0.1 eV, and the rest were 0.12 to 2.3 eV. So a high barrier or a small cross-section here doesn't show that the real capture is slow."}, "known_error": "A random sample, of 69 levels of 25 defects, was repeated in HSE06 in a cell about twice as large, at one k-point. In gaps over 2 eV the levels moved by 0.3% of the gap on average, the relaxation energies by 1.5% of their mean and the barriers by 5% of theirs. In narrower gaps those were 1.3%, 7% and 27%, the last mostly in a few cases. Cross-sections typically moved under twofold, but at worst by over 10⁵ (in Ge). By the later, fuller set of those repeats, about one in nine distances between the minima, and one in seven Huang–Rhys factors, moved by 10% or more. Searching 26 crossings in all coordinates changed their barriers by about 20% of their mean, and lowered 5 by over 0.1 eV. In a small cell, VASP's HSE06 repeated 172 sums of the two relaxation energies to 0.3% of their mean in the wider gaps, and to 0.5% in the narrower. In one more it ended in another electronic state, and was 55% higher. A barrier that rests on an extended curve is rough. Searching 47 defects again, with three times the random moves, found a state that was over 0.1 eV lower at 5 of their 154 stable charges (3%), all in oxides.", "definitions": "Q is the mass-weighted distance along the straight line from the higher charge's minimum (x = 0) to the lower's (x = 1). A charge's relaxation energy is its energy at the other's structure above its own minimum. Its phonon energy is from the cell's curvature along Q about that minimum, and its Huang–Rhys factor counts the phonons in its relaxation. A barrier on the curves is the least classical energy at which the two states meet, with the carrier at its band's edge. Tunnelling or a crossing off the line can make a real activation energy far lower, and a repulsive centre's field adds to it. Marcus's is (released − λ)²/4λ, for the mean relaxation energy λ, where the two are within twofold. A capture is inverted if it releases more than the final charge's relaxation energy. Light's energies are vertical ones, between the level and that band's edge. They're given where they lie in the gap and both charges keep the carrier on the defect, and don't show that it glows. A width is at half height, for a Gaussian. It takes one vibration along the line for all those in the cell, and so is narrower than they would give wherever soft and stiff ones both take part. A cross-section is for direct capture by many phonons alone, into one final structure, and is the coefficient over √(3kT/m), with the density-of-states mass. It leaves out capture through excited or hydrogen-like states, other vibrations, Auger capture and light, so a real one can be far larger. The carrier is taken to be in its band, though many oxides trap holes by themselves. A host's atom between the sites, with an empty site beside it, has sometimes just swung aside by about 1 Å, with its bonds whole. A small v is a vacancy.", "notes_with_values_in_HSE06_unless_they_name_another_method": ["Some of these results are doubtful; see the notes after them."], "band_gap_eV": {"HSE06": 6.6, "DD-r²SCAN": 8.05, "HISS": 7.43, "r²SCAN": 5.63}, "level_above_valence_band_eV": {"HSE06": 5.81, "DD-r²SCAN": 6.8, "HISS": 6.54, "r²SCAN": 5.1}, "distance_between_the_minima_u½Å": {"HSE06": 4.91, "DD-r²SCAN": 4.86, "HISS": 4.88, "r²SCAN": 4.95}, "longest_move_of_an_atom_Å": {"HSE06": 0.58, "DD-r²SCAN": 0.57, "HISS": 0.57, "r²SCAN": 0.58}, "part_of_each_relaxation_energy_from_ions_beyond_the_cell_eV": 0.24, "states": [{"charge": -1, "net_spin_μB": 0, "structure_in_HSE06": "One Sb lies 0.57 Å from a 4-fold site of Si, with 3 N at 2.06 to 2.15 Å and 1 O at 2.07 Å.", "relaxation_energy_eV": {"HSE06": 1.7, "DD-r²SCAN": 1.82, "HISS": 1.84, "r²SCAN": 1.67}, "phonon_energy_meV": {"HSE06": 26, "DD-r²SCAN": 28, "HISS": 28, "r²SCAN": 26}, "Huang_Rhys_factor": {"HSE06": 57.0, "DD-r²SCAN": 58.0, "HISS": 59.0, "r²SCAN": 56.0}}, {"charge": -2, "net_spin_μB": 1, "structure_in_HSE06": "One O lies between the sites, with 2 Si at 1.76 to 1.83 Å and 1 Sb at 2.25 Å. One Sb lies 0.66 Å from a 4-fold site of Si, with 3 N at 2.08 to 2.24 Å, 1 O at 2.25 Å and 1 Si at 2.57 Å. A 2-fold site of O is empty, 1.47 Å from the O and 1.05 Å from the Sb. Those two atoms are 2.25 Å apart.", "relaxation_energy_eV": {"HSE06": 1.53, "DD-r²SCAN": 1.57, "HISS": 1.56, "r²SCAN": 1.45}, "phonon_energy_meV": {"HSE06": 37, "DD-r²SCAN": 39, "HISS": 38, "r²SCAN": 36}, "Huang_Rhys_factor": {"HSE06": 37.0, "DD-r²SCAN": 36.0, "HISS": 36.0, "r²SCAN": 36.0}}], "electron_capture": {"reaction": "Sb_Si(-1) + e⁻ → Sb_Si(-2)", "centre": "repulsive", "energy_released_eV": {"HSE06": 0.78, "DD-r²SCAN": 1.25, "HISS": 0.89, "r²SCAN": 0.53}, "barrier_on_the_curves_eV": {"DD-r²SCAN": 0.04}, "Marcus's_barrier_eV": {"HSE06": 0.11, "DD-r²SCAN": 0.03, "HISS": 0.1, "r²SCAN": 0.17}, "absorbed_light_that_frees_the_carrier_eV": {"HSE06": 2.48, "DD-r²SCAN": 3.07, "HISS": 2.73, "r²SCAN": 2.2}, "doubts_on_the_cross_section": "With the coupling at Sb_Si(-1) instead, HSE06 gives 6.5e-23 cm².", "direct_multiphonon_cross_section_at_300_K_cm²": {"HSE06": 7.8e-21, "DD-r²SCAN": 2.4e-18, "HISS": 2.9e-20, "r²SCAN": 2.2e-22}, "its_range_among_the_hybrids_in_decades": 2.5, "in_HSE06": {"coupling_eV_per_u½Å": 0.019, "coupling_taken_at": "Sb_Si(-2)", "Sommerfeld_factor_at_300_K": 0.00042, "coefficient_at_300_K_cm³_per_s": 1.3e-13, "cross_section_cm²": {"150 K": 1.6e-23, "450 K": 1.1e-19}, "its_activation_energy_near_300_K_eV": 0.19}}, "hole_capture": {"reaction": "Sb_Si(-2) + h⁺ → Sb_Si(-1)", "centre": "attractive", "energy_released_eV": {"HSE06": 5.81, "DD-r²SCAN": 6.8, "HISS": 6.54, "r²SCAN": 5.1}, "barrier_on_the_curves_eV": {"HSE06": "over 2.5", "DD-r²SCAN": "over 2.5", "HISS": "over 2.5", "r²SCAN": "over 2.5"}, "Marcus's_barrier_eV": {"HSE06": "over 2.5", "DD-r²SCAN": "over 2.5", "HISS": "over 2.5", "r²SCAN": 2.0}, "emitted_light_eV": {"HSE06": 4.11, "DD-r²SCAN": 4.98, "HISS": 4.7, "r²SCAN": 3.43}, "its_width_at_0_K_eV": {"HSE06": 0.55, "DD-r²SCAN": 0.56, "HISS": 0.57, "r²SCAN": 0.55}, "doubts_on_the_cross_section": "In HSE06 the capture releases over three times its relaxation energy, where one vibration gives far too little, and other routes usually take over. An attractive centre often captures much faster through its hydrogen-like states.", "direct_multiphonon_cross_section_at_300_K_cm²": {"HSE06": "under 1e-24", "DD-r²SCAN": "under 1e-24", "HISS": "under 1e-24", "r²SCAN": "under 1e-24"}, "in_HSE06": {"coupling_eV_per_u½Å": 0.021, "coupling_taken_at": "Sb_Si(-1)", "Sommerfeld_factor_at_300_K": 82.0}}, "agreement_between_methods": {"the_level_lies": {"in the gap's upper half": "HSE06, DD-r²SCAN, HISS and r²SCAN"}, "the_lower_barrier_on_the_curves_is": {"the electron's": "HSE06, DD-r²SCAN, HISS and r²SCAN"}, "the_electron's_capture_is": {"not inverted": "HSE06, DD-r²SCAN, HISS and r²SCAN"}, "the_hole's_capture_is": {"inverted": "HSE06, DD-r²SCAN, HISS and r²SCAN"}, "range_of_λ_among_the_hybrids_as_percent_of_its_mean": 5}, "atoms_in_HSE06": {"orbital_that_takes_the_carrier": "By Löwdin's projections at x = 0.4 and one k-point, which can make like atoms differ, it has 50% on Sb1 (mostly p), 10% on N1 (mostly p), 10% on Si1 (mostly p) and 7% on O1 (mostly p), and 1% on the half of the atoms that is furthest from the defect.", "bonds_and_near_distances_that_change_most_Å_from_-1_to_-2": ["Si2–O1 2.566 → 1.832", "Sb1–Si1 2.97 → 2.57", "N1–Sb1 2.058 → 2.241", "O1–Sb1 2.075 → 2.255", "Si2–N5 1.738 → 1.885", "Si1–O1 1.618 → 1.761", "Si1–N4 1.756 → 1.829"], "columns": "atom | place at x = 0, in Å from the defect's middle | move to x = 1, in Å | moments at x = 0 and 1, in μB | Bader charges likewise", "nearest_atoms": ["Sb1 | 0.00 0.00 0.00 | 0.15 -0.01 0.13 | 0.00 0.36 | 1.84 1.45", "N1 | -1.50 0.99 1.00 | -0.17 -0.04 0.00 | 0.00 0.14 | -2.19 -2.21", "O1 | 1.61 -0.09 1.31 | 0.04 -0.35 0.46 | 0.00 0.07 | -1.56 -1.62", "N2 | -1.15 -0.62 -1.68 | 0.33 0.12 0.03 | 0.00 0.00 | -2.25 -2.22", "N3 | -0.67 -1.83 0.92 | 0.02 0.00 0.03 | 0.00 0.01 | -2.19 -2.19", "Si1 | 2.92 -0.34 0.40 | -0.24 -0.09 -0.06 | 0.00 0.17 | 3.21 2.83", "N4 | 3.09 -0.46 -1.35 | 0.06 -0.04 -0.08 | 0.00 0.06 | -2.39 -2.38", "Si2 | 2.75 -1.96 2.64 | -0.19 0.15 -0.09 | 0.00 0.01 | 3.24 3.24", "N5 | 3.63 -3.25 3.40 | -0.07 0.05 -0.05 | 0.00 0.00 | -2.39 -2.36"]}, "curves_in_HSE06": {"columns": "x | Q in u½Å | the cell's energy in eV above its own minimum, of Sb_Si(-1) | of Sb_Si(-2). Brackets mark a point that the curve leaves out, as one charge's electrons are changing their state there or before it, and a dash one that wasn't obtained.", "points": ["-0.99 | -4.84 | 2.611 | –", "-0.74 | -3.66 | 1.417 | –", "-0.51 | -2.51 | 0.624 | (2.355)", "-0.28 | -1.39 | 0.178 | (1.790)", "0.00 | 0.00 | 0.000 | 1.289", "0.20 | 0.98 | 0.074 | 1.010", "0.40 | 1.97 | 0.269 | 0.715", "0.60 | 2.95 | 0.555 | 0.395", "0.80 | 3.93 | 0.933 | 0.122", "1.00 | 4.91 | 1.457 | 0.000", "1.23 | 6.03 | 2.407 | 0.254", "1.34 | 6.56 | 3.111 | 0.639", "1.47 | 7.20 | 4.291 | 1.458", "1.58 | 7.77 | 5.807 | 2.670"]}, "host_crystal": {"primitive_cell_Å": ["0.0000 0.0000 4.8559", "4.4423 2.7505 0.0000", "-4.4423 2.7505 0.0000"], "supercell_matrix": [[-2, 2, 1], [-2, -2, -1], [0, -2, 1]], "nearest_image_Å": 13.5, "means_over_directions_in_r²SCAN": {"optical_permittivity": 3.21, "static_permittivity": 5.98, "mean_longitudinal_optical_phonon_meV": 130}, "masses_of_one_band_and_valley_in_HSE06": {"electron": {"density_of_states": 0.46, "harmonic_mean": 0.46}, "hole": {"density_of_states": 2.3, "harmonic_mean": 2.3}}}, "notes_on_the_results": {"notes_with_values_in_HSE06_unless_they_name_another_method": ["Sb_Si(-2) is never the lowest charge (a negative U), by at least 0.17 eV: -1 and -3 are equal at 5.64 eV from the valence band's edge.", "The search for starts, in HSE06 or r²SCAN, met a state well under its own lowest Sb_Si(-2), at this charge or another, in which the host had rearranged further or another defect had formed. That state wasn't taken as a start."]}, "run_times": ["HSE06 relaxation and search for lower electronic states in our DFT code, 3 runs (160 atoms): 20 to 26 s each on one H100.", "HSE06 in our DFT code: both charges' relaxations, the points of both curves, and the searches for lower electronic states (160 atoms): 146 s on one H100.", "HSE06 relaxation of the perfect supercell, and band edges in the primitive cell, in our DFT code (160 atoms): 15 s on one H200.", "HSE06 electron–phonon couplings with the band edges in our DFT code (160 atoms): 112 s on one H100.", "DD-r²SCAN in our DFT code: both charges' relaxations, the points of both curves, and the searches for lower electronic states (160 atoms): 198 s on one H100.", "DD-r²SCAN relaxation of the perfect supercell, and band edges in the primitive cell, in our DFT code (160 atoms): 26 s on one H200.", "HISS in our DFT code: both charges' relaxations, the points of both curves, and the searches for lower electronic states (160 atoms): 251 s on one H100.", "HISS relaxation of the perfect supercell, and band edges in the primitive cell, in our DFT code (160 atoms): 36 s on one H200.", "r²SCAN in our DFT code: both charges' relaxations, the points of both curves, and the searches for lower electronic states (160 atoms): 630 s on 32 vCPUs (AMD EPYC 9755).", "r²SCAN relaxation of the perfect supercell, and band edges in the primitive cell, in our DFT code (160 atoms): 18 s on 32 vCPUs (AMD EPYC)."]}